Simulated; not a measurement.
{"material": "amorphous B₆₄Si₃₆ oxide", "family": "silicate glasses and oxynitrides", "design": {"base": "Si", "second": "B", "second_percent": 64, "third": null, "third_percent": 0, "fourth": null, "fourth_percent": 0, "nitrogen": 0}, "nominal_atomic_percent": {"B": 23.88, "O": 62.69, "Si": 13.43}, "method": "One cell of this glass, which learned potentials quenched from the melt and DFT then relaxed. One cell's values scatter about the glass's. Springs kept the hot anions from pairing. So fast a quench leaves more disorder than a real glass has, and the composition may really crystallise or unmix. VASP then calculated the cells in r²SCAN+rVV10 at one k-point, without spin. A cell counts as relaxed if no force is over 0.15 eV/Å. A learned potential proposes how the ions follow a strain or a field, and directions in which it slides are pinned. That can leave one cell's modulus a fifth too high. The moduli are Voigt's averages, an upper bound. Neighbours are counted within 1.32 times the cation's usual distance to its three nearest anions, and their means are over the cations. The mean bond length averages each kind of bond's median. The formation energy is from the elements' crystals and molecules, whose runs had their own cutoff and k-meshes, with no correction. The electrons' responses are plain r²SCAN's. The spectrum is of independent electrons on a finer mesh, with the empty bands raised by HSE06's shift. Tauc's line is fitted where α is 30,000 to 200,000 per cm, and no gap is given where it ends well below the cells' lowest transitions. The index is at 633 nm, from ε∞ in a finite field, with that spectrum's dispersion.", "check_against_measurements": {"summary": "Against measurements on dense films and bulk glasses of oxides and oxynitrides, this method's mean error, and its root-mean-square error in a change, were: density 1% low and 5% (45 cases); Young's modulus 18% low and 21% (29 cases); index 1% high and 3% (34 cases); dielectric constant κ 3% low and 37% (76 cases); Tauc gap 13% low and 23% (31 cases, and 1 with no value). Over amorphous materials of all sorts, they were 1% high and 2% for 50 bond lengths, and 1% high and 13% for 53 coordination numbers. No formation energy or thermal conductivity was compared.", "properties": {"density": {"bar": "met", "least_change_taken_as_resolved": "12%"}, "Young's modulus": {"bar": "missed, with an error in a change of 21% (23% among films), against a bar of 11% and 64% for predicting no change", "least_change_taken_as_resolved": "26%"}, "refractive index": {"bar": "missed, with an error in a change of 4.1% among films, against a bar of 3.5% and 19% for predicting no change", "least_change_taken_as_resolved": "7%"}, "dielectric constant κ": {"bar": "missed, with an error in a change of 37% (45% among films), against a bar of 15% and 90% for predicting no change", "least_change_taken_as_resolved": "57%"}, "Tauc gap": {"bar": "missed, with an error in a change of 23%, against a bar of 9% and 39% for predicting no change", "least_change_taken_as_resolved": "26%"}, "mean bond length": {"bar": "missed, with an error in a change of 2.7% among films, against a bar of 2% and 22% for predicting no change", "least_change_taken_as_resolved": "4%"}, "mean coordination number": {"bar": "missed, with an error in a change of 13% (15% among films), against a bar of 10% and 69% for predicting no change", "least_change_taken_as_resolved": "17%"}}}, "atoms_in_the_cell": {"B": 24, "O": 62, "Si": 13}, "density_g_per_cm3": 1.981, "youngs_modulus_gpa": 32.519, "mean_coordination": 3.351, "mean_bond_length_angstrom": 1.474, "formation_energy_ev_per_atom": -2.693, "bulk_modulus_gpa": 21.601, "shear_modulus_gpa": 13.017, "failures": [], "structure_from_the_learned_potential": {"cubic_cell_side_angstrom": 11.037, "positions_angstrom": {"B": [[0.695, 7.531, 1.802], [0.593, 6.075, 8.112], [0.891, 1.918, 10.03], [7.763, 8.643, 2.227], [9.385, 2.854, 5.727], [2.031, 1.708, 6.031], [10.049, 5.04, 4.697], [7.945, 1.937, 2.547], [0.005, 7.017, 10.448], [4.068, 8.921, 9.058], [7.662, 6.903, 1.814], [9.487, 0.623, 0.882], [6.767, 8.18, 6.007], [0.207, 9.85, 1.143], [2.482, 10.254, 5.382], [7.187, 10.734, 3.393], [0.218, 9.678, 4.994], [8.892, 1.083, 7.224], [9.252, 8.476, 9.405], [9.998, 0.654, 5.165], [8.698, 6.891, 5.349], [4.257, 2.432, 5.122], [8.285, 0.866, 9.713], [4.941, 6.625, 5.772]], "O": [[7.52, 3.232, 2.682], [1.112, 6.777, 2.855], [9.87, 1.968, 4.79], [1.578, 0.852, 9.523], [2.777, 3.898, 10.877], [0.745, 4.866, 7.502], [4.143, 0.258, 3.009], [0.867, 2.136, 0.352], [6.632, 7.854, 1.972], [10.401, 8.834, 5.618], [3.046, 9.763, 9.365], [3.749, 7.621, 8.77], [3.793, 9.952, 5.192], [9.389, 6.211, 4.39], [4.491, 5.147, 9.344], [2.975, 2.334, 1.933], [10.391, 10.857, 1.495], [5.348, 1.446, 1.04], [9.364, 0.199, 6.291], [6.52, 3.66, 0.282], [1.55, 9.366, 4.97], [9.878, 8.864, 8.256], [9.152, 6.88, 6.657], [0.711, 6.943, 0.564], [4.889, 3.516, 4.628], [6.267, 6.95, 8.592], [4.483, 5.901, 6.844], [8.803, 1.6, 1.553], [0.948, 9.846, 11.023], [0.386, 6.151, 9.455], [7.903, 9.94, 2.555], [0.362, 2.859, 9.198], [7.919, 8.749, 9.611], [0.635, 7.191, 7.32], [4.983, 6.148, 4.518], [2.793, 3.427, 8.283], [0.27, 4.752, 4.274], [4.764, 2.545, 9.738], [5.438, 7.875, 6.035], [9.926, 7.81, 10.382], [7.577, 7.611, 5.042], [0.378, 8.837, 2.04], [1.108, 4.251, 1.871], [4.972, 1.28, 5.303], [9.294, 0.487, 10.563], [5.27, 4.695, 2.372], [7.1, 1.367, 10.133], [8.879, 2.424, 6.933], [9.351, 4.178, 5.486], [7.232, 8.912, 7.066], [1.014, 2.32, 6.718], [5.372, 9.373, 9.023], [7.643, 5.597, 1.58], [7.398, 1.037, 3.43], [2.066, 0.357, 6.024], [8.475, 0.593, 8.401], [6.226, 10.206, 4.219], [2.869, 4.963, 3.612], [2.927, 2.523, 5.405], [8.781, 7.724, 2.001], [10.815, 10.862, 4.464], [3.153, 0.085, 0.564]], "Si": [[10.306, 7.985, 6.976], [3.896, 1.03, 1.63], [2.194, 10.65, 10.391], [4.754, 6.397, 8.381], [3.709, 3.761, 9.564], [1.925, 3.18, 1.017], [6.715, 4.288, 1.757], [1.346, 5.209, 3.154], [4.807, 10.955, 4.449], [5.949, 2.244, 10.794], [4.46, 4.819, 3.77], [6.698, 8.529, 8.567], [1.212, 3.386, 7.916]]}}, "structure_relaxed_by_dft": {"cubic_cell_side_angstrom": 11.066, "positions_angstrom": {"B": [[0.688, 7.548, 1.829], [0.587, 6.101, 8.141], [0.893, 1.92, 10.073], [7.816, 8.637, 2.299], [9.42, 2.853, 5.742], [2.017, 1.729, 6.026], [10.099, 5.047, 4.719], [7.961, 1.916, 2.582], [11.045, 7.055, 10.489], [4.077, 8.96, 9.071], [7.718, 6.893, 1.872], [9.507, 0.618, 0.896], [6.784, 8.225, 5.972], [0.217, 9.874, 1.173], [2.45, 10.301, 5.327], [7.209, 10.737, 3.457], [0.186, 9.699, 4.941], [8.923, 1.072, 7.243], [9.267, 8.511, 9.411], [9.976, 0.638, 5.145], [8.731, 6.917, 5.353], [4.272, 2.434, 5.144], [8.301, 0.86, 9.743], [4.961, 6.646, 5.745]], "O": [[7.534, 3.212, 2.71], [1.125, 6.792, 2.874], [9.86, 1.962, 4.781], [1.585, 0.846, 9.586], [2.809, 3.902, 10.923], [0.729, 4.875, 7.558], [4.202, 0.287, 3.03], [0.877, 2.164, 0.362], [6.684, 7.843, 2.043], [10.445, 8.855, 5.626], [3.068, 9.796, 9.428], [3.75, 7.664, 8.758], [3.771, 9.995, 5.194], [9.426, 6.213, 4.412], [4.468, 5.189, 9.337], [2.985, 2.344, 1.957], [10.415, 10.876, 1.497], [5.357, 1.481, 1.034], [9.367, 0.185, 6.291], [6.587, 3.662, 0.289], [1.527, 9.419, 4.876], [9.915, 8.888, 8.267], [9.172, 6.916, 6.668], [0.659, 6.961, 0.591], [4.905, 3.507, 4.622], [6.264, 6.99, 8.556], [4.478, 5.941, 6.825], [8.812, 1.573, 1.584], [0.982, 9.866, 0.031], [0.389, 6.213, 9.484], [7.944, 9.929, 2.645], [0.351, 2.839, 9.223], [7.927, 8.782, 9.585], [0.63, 7.199, 7.317], [5.031, 6.141, 4.501], [2.778, 3.419, 8.336], [0.296, 4.767, 4.299], [4.804, 2.594, 9.757], [5.458, 7.901, 5.998], [9.928, 7.851, 10.404], [7.617, 7.647, 5.027], [0.375, 8.858, 2.071], [1.133, 4.273, 1.888], [4.979, 1.277, 5.345], [9.308, 0.49, 10.602], [5.294, 4.672, 2.362], [7.108, 1.352, 10.158], [8.947, 2.419, 6.961], [9.407, 4.179, 5.509], [7.234, 8.964, 7.04], [1.011, 2.342, 6.734], [5.383, 9.412, 9.015], [7.694, 5.586, 1.646], [7.403, 1.016, 3.463], [1.999, 0.378, 5.946], [8.504, 0.602, 8.428], [6.241, 10.219, 4.287], [2.898, 4.981, 3.619], [2.94, 2.54, 5.434], [8.841, 7.721, 2.044], [10.759, 10.868, 4.411], [3.169, 0.099, 0.594]], "Si": [[10.336, 8.01, 6.984], [3.922, 1.049, 1.649], [2.214, 10.678, 10.451], [4.745, 6.433, 8.364], [3.721, 3.788, 9.591], [1.943, 3.195, 1.034], [6.755, 4.278, 1.774], [1.368, 5.226, 3.176], [4.822, 10.986, 4.483], [5.98, 2.263, 10.817], [4.488, 4.813, 3.764], [6.705, 8.571, 8.54], [1.201, 3.392, 7.951]]}}, "run_times": ["melt and quench on the learned potential PET-MAD-S 1.6 (with VASP's single points, to correct its pressure), 6 runs (99 to 102 atoms): 6,067 to 10,093 s each on 4 vCPUs (AMD EPYC).", "r²SCAN+rVV10 relaxation in VASP, 6 runs (99 to 102 atoms): 343 to 1,279 s each on 16 vCPUs (AMD EPYC, Intel Xeon).", "r²SCAN response to a field in VASP, 4 runs (99 to 102 atoms): 839 to 1,749 s each on 16 vCPUs (AMD EPYC).", "r²SCAN response to a field in VASP (again, by damped steps, as the Born charges had missed their sum rule), 3 runs (99 to 102 atoms): 2,004 to 2,321 s each on 16 vCPUs (AMD EPYC).", "r²SCAN+rVV10 force constants in VASP, 4 runs (99 to 102 atoms): 485 to 731 s each on 16 vCPUs (AMD EPYC, Intel Xeon).", "r²SCAN+rVV10 elastic constants in VASP, 6 runs (99 to 102 atoms): 627 to 1,162 s each on 16 vCPUs (AMD EPYC, Intel Xeon).", "HSE06 levels in VASP, 4 runs (99 to 102 atoms): 124 to 159 s each on 16 vCPUs (AMD EPYC, Intel Xeon).", "r²SCAN optical spectrum in VASP, 4 runs (99 to 102 atoms): 477 to 611 s each on 16 vCPUs (AMD EPYC)."]}